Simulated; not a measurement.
{"formula": "Zr2FeSb", "space_group": "P2_1/m", "property": "plasma frequency and Fermi velocity", "method": {"name": "r²SCAN", "program": "The DFT code and BoltzTraP2 26.3.1", "known_error": "In our tests on 28 metals, its plasma frequencies missed the measured ones by 13% in the median and were mostly too high, most of all in the magnets Fe and FeSn, at 1.7 and 2.6 times the measured."}, "notes": ["BoltzTraP2 interpolated the bands from 1288 irreducible k-points. The sums over the Fermi surface are at 300 K, without spin–orbit coupling. The plasma frequency is Drude's, unscreened. All electrons are taken to have one mean free path λ, which isn't calculated. Correlations that make electrons heavier are left out.", "These are the figures of the magnetic order that is given, and can change much with that order.", "The remaining notes are on the crystal's structure and ground state.", "r²SCAN puts the magnetic metals Cr, Fe and Co too low in energy beside many of their compounds, so one that has been made can seem unstable, most of all where that element is among its competing phases.", "r²SCAN can give a metal moments that are too large, or that the real one lacks, and can choose the wrong order."], "structure": {"cell": {"a": 5.711, "b": 3.861, "c": 7.844, "beta": 109.74}, "sites": [["Zr", "2e", 0.179, 0.25, 0.4066], ["Zr", "2e", 0.7539, 0.25, 0.9437], ["Fe", "2e", 0.1167, 0.25, 0.79], ["Sb", "2e", 0.6201, 0.25, 0.2871]], "relaxed_in": "r²SCAN", "starting_structure": "a calculated one from the Alexandria database"}, "values": {"plasma_frequency_eV": 1.93, "rms_fermi_velocity_1e5_m_per_s": 2.08, "resistivity_times_mean_free_path_1e-16_ohm_m2": 30.4, "lowest_plasma_frequency_eV": 1.47, "highest_plasma_frequency_eV": 2.3, "resistivity_times_mean_free_path_along_best_axis_1e-16_ohm_m2": 21.5, "resistivity_times_mean_free_path_along_worst_axis_1e-16_ohm_m2": 45.9}, "ground_state": {"method": "r²SCAN", "program": "dft", "energy_above_hull_meV_per_atom": 139, "magnetic_order": "antiferromagnetic"}, "notes_on_the_results": {"notes": ["The plasma frequency is 2.30 eV along b, 1.93 at 10° from the normal to the ab plane and 1.47 at 10° from a, with a root mean square of 1.93. On their own k-mesh, these sums have 0.67 states per eV and atom at the Fermi level.", "The resistivity times λ is 21.5 × 10⁻¹⁶ Ω m² along b, 32.9 at 5° from the normal to the ab plane and 45.9 at 5° from a, with a harmonic mean of 30.4."]}, "run_times": {"this_property": ["r²SCAN single point with band energies, 9 runs (16 atoms, 320 k-points, spin-polarised): from 93 s (bands at 74 k-points) to 3.9 min (bands at 430 k-points) on 16 vCPUs (Intel Xeon), summing to 21 min.", "BoltzTraP2, band interpolation and Boltzmann transport, 4 runs (16 atoms, 16 bands): from 4 s (180 irreducible k-points) to 10 s (1,288 irreducible k-points) on 4 vCPUs (Intel Xeon), summing to 23 s.", "Together these used 5.7 vCPU-hours."]}}